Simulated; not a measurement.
{"formula": "Ta5VRu4", "space_group": "P4/mmm", "property": "relaxed structure and formation energy", "method": {"name": "r²SCAN", "program": "dft", "known_error": "On alloys and other crystals with few anions or none in our tests, it missed measured formation enthalpies by 0.05 eV per atom and volumes by 1.5% on average. Its competing phases and elements may have used any of our builds. Put on one zero, their energies agreed within 0.13 meV per atom in nine of ten, but about one magnetic run in fifty ended in another state."}, "notes": ["A learned potential took the relaxation's first steps, and DFT finished it. No distortion of lower symmetry was looked for, except any that an order of spins or orbitals brings, so the crystal may be unstable against one.", "The values with spin–orbit coupling rest on a further run, with no atom moved and the spins started along c. All the others leave it out.", "The hull is built from a list of measured and predicted phases of these elements, in the same method. Most of those were relaxed by a learned potential and then loosely by DFT, which in a few left the potential's cell as it was.", "In our tests the cohesive energies of 22 transition metals missed by 0.4 eV per atom on average, and a compound carries its elements' errors in proportion.", "The states at the Fermi level are averaged over about 0.1 eV.", "A label such as Ta1 counts that element's sites, in the structure's order.", "The formation energy is relative to bcc Ta, bcc V and hcp Ru.", "Our list of phases has no other structure of this formula, so none was compared."], "caution": "Some of these results are doubtful; see the notes after them.", "values": {"formation_energy_eV_per_atom": -0.351, "energy_above_hull_meV_per_atom": 56, "cohesive_energy_eV_per_atom": 7.32, "band_gap_eV": 0.0, "states_at_fermi_level_per_eV_per_atom": 0.55, "unenhanced_sommerfeld_coefficient_mJ_per_K2_per_mol_of_atoms": 1.29, "density_g_per_cm3": 14.38, "volume_Å3_per_atom": 15.71, "magnetic_order": "ferromagnetic", "kind_of_order_is_decided_in_this_method": false, "net_moment_μB_per_formula_unit": 0.76, "formation_energy_with_spin_orbit_eV_per_atom": -0.361, "band_gap_with_spin_orbit_eV": 0.0, "states_at_fermi_level_with_spin_orbit_per_eV_per_atom": 0.54, "dimensions_of_bonding": 3, "is_polar": false, "nearest_neighbours_Å": {"Ta–Ru": 2.67, "Ta–V": 2.68}, "neighbours": {"Ta1": "8 Ru at 2.84 Å and 6 Ta (4 at 3.10 and 2 at 3.33 Å)", "Ta2": "8 Ru (4 at 2.67 and 4 at 2.71 Å) and 6 Ta (4 at 3.10, 1 at 3.28 and 1 at 3.33 Å)", "Ta3": "4 V at 2.68 Å, 4 Ru at 2.77 Å and 6 Ta (1 at 3.09, 4 at 3.10 and 1 at 3.28 Å)", "V": "8 Ta at 2.68 Å, 4 V at 3.10 Å and 2 Ru at 3.23 Å", "Ru1": "8 Ta (4 at 2.67 and 4 at 2.84 Å) and 5 Ru (4 at 3.10 and 1 at 3.12 Å)", "Ru2": "8 Ta (4 at 2.71 and 4 at 2.77 Å), 5 Ru (4 at 3.10 and 1 at 3.12 Å) and 1 V at 3.23 Å"}, "lowest_mixture_of_other_formulas": [{"formula": "Ta3VRu2", "space_group": "Cmmm", "share_of_atoms": 0.6, "formation_energy_eV_per_atom": -0.393, "structure_is_from": "our own calculations"}, {"formula": "TaRu", "space_group": "P2/m", "share_of_atoms": 0.4, "formation_energy_eV_per_atom": -0.429, "structure_is_from": "our own calculations"}], "energy_above_that_mixture_meV_per_atom": 56}, "structure": {"cell": {"a": 3.104, "c": 16.307}, "sites": [["Ta", "1a", 0, 0, 0], ["Ta", "2g", 0, 0, 0.204], ["Ta", "2g", 0, 0, 0.4053], ["V", "1d", 0.5, 0.5, 0.5], ["Ru", "2h", 0.5, 0.5, 0.1107], ["Ru", "2h", 0.5, 0.5, 0.302]], "relaxed_in": "r²SCAN", "before_relaxation": {"source": "a calculated one from the Alexandria database", "space_group": "P4/mmm", "cell": {"a": 3.186, "c": 15.735}, "sites": [["Ta", "1a", 0, 0, 0], ["Ta", "2g", 0, 0, 0.2007], ["Ta", "2g", 0, 0, 0.4038], ["V", "1d", 0.5, 0.5, 0.5], ["Ru", "2h", 0.5, 0.5, 0.0996], ["Ru", "2h", 0.5, 0.5, 0.2968]]}}, "notes_on_the_results": {"notes": ["Another state ties with parallel spins, which are shown by convention.", "The magnetic order is undecided, since the lowest states are too close to rank with confidence. DFT often gives a metal weak moments that the real one lacks, so this one's may not be real."]}, "run_times": {"relaxation_and_ground_state": ["The learned potential PET-OMat, first guess at the structure, which DFT may not use (10 atoms): 11 s on 4 vCPUs (Intel Xeon).", "r²SCAN single point (10 atoms, 50 k-points, spin-polarised): 72 s on 4 vCPUs (AMD EPYC).", "r²SCAN relaxation, 2 runs (10 atoms, 288 k-points, spin-polarised, 9 steps): 32 to 38 s each on 16 vCPUs (Intel Xeon).", "r²SCAN single point, 3 runs (10 atoms, 256 k-points, light settings): from 6 s to 26 s (spin-polarised) on 4 vCPUs (AMD EPYC), summing to 42 s.", "r²SCAN single point, 12 runs (spin-polarised): from 8 s to 63 s (both of those: 20 atoms, 128 k-points, light settings) on 16 vCPUs, summing to 6.1 min.", "r²SCAN single point with band energies (10 atoms, 576 k-points, bands at 162 k-points, spin-polarised): 32 s on 16 vCPUs (AMD EPYC).", "r²SCAN single point with density of states (10 atoms, 162 k-points, 1,296-point k-mesh for the density of states, spin-polarised): 20 s on 16 vCPUs (Intel Xeon).", "r²SCAN+SOC single point with density of states (10 atoms, 162 k-points, 1,296-point k-mesh for the density of states): 93 s on 16 vCPUs (Intel Xeon).", "Together these used 2.7 vCPU-hours."]}}